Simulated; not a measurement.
{"formula": "Rh2CrAl", "space_group": "P4/mmm", "property": "electric field gradients and quadrupole couplings", "method": {"name": "r²SCAN", "program": "dft", "known_error": "In our tests on 74 crystals, none a known magnet or with a U, 83 quadrupole couplings lay typically 10% from the measured ones, but small ones can be far off, and in four salts with nearly degenerate d orbitals Fe's Mössbauer splittings were mostly 1.6 to 3 times too large."}, "notes": ["The gradients are for atoms at rest. Vzz is the tensor's principal value of largest size. A coupling is the size of eQVzz/h, for the isotope's tabulated quadrupole moment Q (Stone, IAEA, INDC(NDS)-0833, 2021).", "The gradients are those of the magnetic state, whose order, uneven filling of the orbitals or slight distortion can give a site a gradient or an asymmetry that the structure's symmetry forbids. Where it makes a site's atoms differ, the largest is given. An NQR line leaves out the hyperfine field of that order, which would split it.", "The remaining notes are on the crystal's structure and ground state.", "r²SCAN puts the magnetic metals Cr, Fe and Co too low in energy beside many of their compounds, so one that has been made can seem unstable, most of all where that element is among its competing phases.", "r²SCAN can give a metal moments that are too large, or that the real one lacks, and can choose the wrong order."], "caution": "Some of these results are doubtful; see the notes after them.", "values": {"sites": {"Rh": {"Vzz_1e21_V_per_m2": -1.37, "asymmetry": 0.66}, "Cr": {"Vzz_1e21_V_per_m2": 0.28, "asymmetry": 0.0, "isotope": "53Cr", "quadrupole_coupling_size_MHz": 1.03, "highest_NQR_line_MHz": 0.516}, "Al": {"Vzz_1e21_V_per_m2": 0.62, "asymmetry": 0.0, "Vzz_axis": "along c", "isotope": "27Al", "quadrupole_coupling_size_MHz": 2.19, "highest_NQR_line_MHz": 0.656}}}, "structure": {"cell": {"a": 4.245, "c": 3.009}, "sites": [["Rh", "2e", 0, 0.5, 0.5], ["Cr", "1a", 0, 0, 0], ["Al", "1c", 0.5, 0.5, 0]], "relaxed_in": "r²SCAN", "starting_structure": "a calculated one from the Alexandria database"}, "ground_state": {"method": "r²SCAN", "program": "dft", "energy_above_hull_meV_per_atom": 6, "magnetic_order": "antiferromagnetic"}, "notes_on_the_results": {"notes": ["By Löwdin's projections, Al's p orbital along the axis of Vzz holds 0.70 electrons, and the two across it 0.81 each on average. These counts move charge from anions to cations, so they compare only between sites with like neighbours, and to about 0.03 electron. In our tests an imbalance of under 0.2 electron followed the gradient poorly.", "At Rh and Cr, a coarser mesh of k-points may change the gradient by up to a quarter, or by 0.04 × 10²¹ V/m² where it is small."]}, "run_times": {"this_property": ["r²SCAN single point with electric field gradients, 2 runs (8 atoms, spin-polarised): 18 s (12×12×12 k-mesh) and 21 s (16×16×16 k-mesh) on 16 vCPUs (Intel Xeon).", "r²SCAN single point (8 atoms, 768 k-points, spin-polarised): 33 s on 4 vCPUs (Intel Xeon).", "Together these used 13 vCPU-minutes."]}}